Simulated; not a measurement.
{"formula": "Sr2Cr(CO3)F5", "space_group": "P2_1/c", "property": "relaxed structure and formation energy", "method": {"name": "r²SCAN+U (U = 1 eV on Cr)", "program": "dft", "known_error": "On oxides and halides with a U in our tests, it missed measured formation enthalpies by 0.03 eV per atom and volumes by 1% on average. Its competing phases and elements may have used any of our builds. Put on one zero, their energies agreed within 0.13 meV per atom in nine of ten, but about one magnetic run in fifty ended in another state."}, "notes": ["A learned potential took the relaxation's first steps, and DFT finished it. No distortion of lower symmetry was looked for, except any that an order of spins or orbitals brings, so the crystal may be unstable against one.", "The hull is built from a list of measured and predicted phases of these elements, in the same method. Most of those were relaxed by a learned potential and then loosely by DFT, which in a few left the potential's cell as it was.", "The energies of the metals with a U, and of O₂, F₂ and Cl₂, each have a shift that is fitted to measured formation enthalpies.", "In our tests on fluorides of Cr and Co, the method favoured the metal's higher valence by about 0.2 eV per metal atom, which bears on the energy above the hull.", "A label such as Sr1 counts that element's sites, in the structure's order.", "Our list of phases has no other structure of this formula, so none was compared.", "The relaxed crystal is itself among the listed phases, one from the Materials Project.", "In our tests on five chlorides and bromides, the gap in r²SCAN with a U was up to 1.5 eV too narrow. We have tested no fluoride, whose gap may be several eV too narrow.", "r²SCAN+U can choose the wrong magnetic order, or give one to a crystal that really has none."], "caution": "Some of these results are doubtful; see the notes after them.", "structure": {"cell": {"a": 5.518, "b": 8.792, "c": 13.646, "beta": 105.71}, "sites": [["Sr", "4e", 0.1918, 0.1076, 0.4033], ["Sr", "4e", 0.1925, 0.6407, 0.4124], ["Cr", "4e", 0.3044, 0.6293, 0.6691], ["C", "4e", 0.3197, 0.1251, 0.6378], ["O", "4e", 0.0875, 0.1213, 0.5843], ["O", "4e", 0.3648, 0.1303, 0.7354], ["O", "4e", 0.4953, 0.1237, 0.5926], ["F", "4e", 0.0226, 0.1289, 0.9331], ["F", "4e", 0.1688, 0.7163, 0.236], ["F", "4e", 0.1745, 0.035, 0.2289], ["F", "4e", 0.3921, 0.7162, 0.085], ["F", "4e", 0.4146, 0.0128, 0.0846]], "relaxed_in": "r²SCAN+U (U = 1 eV on Cr)", "before_relaxation": {"source": "a calculated one from the Materials Project", "space_group": "P2_1/c", "cell": {"a": 5.593, "b": 8.979, "c": 13.855, "beta": 105.48}, "sites": [["Sr", "4e", 0.1915, 0.1082, 0.4028], ["Sr", "4e", 0.1935, 0.6419, 0.4121], ["Cr", "4e", 0.3032, 0.6282, 0.6698], ["C", "4e", 0.3214, 0.1244, 0.637], ["O", "4e", 0.0894, 0.1208, 0.5852], ["O", "4e", 0.3679, 0.1293, 0.7337], ["O", "4e", 0.4945, 0.123, 0.5907], ["F", "4e", 0.0228, 0.1292, 0.9334], ["F", "4e", 0.1643, 0.7191, 0.2371], ["F", "4e", 0.169, 0.0356, 0.2289], ["F", "4e", 0.3961, 0.7172, 0.0866], ["F", "4e", 0.4181, 0.0124, 0.085]]}}, "values": {"formation_energy_eV_per_atom": -3.185, "energy_above_hull_meV_per_atom": 0, "band_gap_eV": 4.17, "gap_is_direct": false, "least_direct_gap_eV": 4.19, "density_g_per_cm3": 3.98, "volume_Å3_per_atom": 13.28, "magnetic_order": "ferromagnetic", "kind_of_order_is_decided_in_this_method": false, "net_moment_μB_per_formula_unit": 3.0, "dimensions_of_bonding": 3, "is_polar": false, "nearest_neighbours_Å": {"C–O": 1.28, "Cr–F": 1.89, "Sr–F": 2.43}, "neighbours": {"Sr1": "4 F at 2.44 to 2.57 Å and 4 O at 2.57 to 2.69 Å [1 more F at 3.41 Å]", "Sr2": "7 F at 2.43 to 2.70 Å and 2 O at 2.61 and 2.71 Å", "Cr": "5 F at 1.89 to 1.96 Å and 1 O at 1.93 Å [CrF₅O octahedron, angles 85 to 96°]", "C": "3 O (1 at 1.28 and 2 at 1.29 Å)", "O1 and O3": "1 C at 1.28 to 1.29 Å and 3 Sr at 2.57 to 2.71 Å", "O2": "1 C at 1.29 Å and 1 Cr at 1.93 Å (C–O–Cr 125°)", "F1": "1 Cr at 1.96 Å and 3 Sr (1 at 2.57, 1 at 2.59 and 1 at 2.69 Å)", "F2, F3, F4 and F5": "1 Cr at 1.89 to 1.92 Å and 2 Sr at 2.43 to 2.70 Å"}, "shortest_distances_of_other_pairs_Å": {"Sr–Cr": 3.39}, "lowest_mixture_of_other_formulas": [{"formula": "SrF2", "space_group": "Fm-3m", "share_of_atoms": 0.417, "formation_energy_eV_per_atom": -4.254, "structure_is_from": "the Materials Project"}, {"formula": "CO2", "space_group": "Pa-3", "share_of_atoms": 0.25, "formation_energy_eV_per_atom": -1.463, "structure_is_from": "the Materials Project"}, {"formula": "SrCrF5", "space_group": "P2_12_12_1", "share_of_atoms": 0.194, "formation_energy_eV_per_atom": -3.578, "structure_is_by_analogy": true}, {"formula": "Cr2O3", "space_group": "R-3c", "share_of_atoms": 0.139, "formation_energy_eV_per_atom": -2.375, "structure_is_from": "the Materials Project"}], "energy_above_that_mixture_meV_per_atom": -21}, "notes_on_the_results": {"notes": ["The lowest orders that were compared lie within 1 meV per magnetic atom of each other, so in this method the crystal would order only below about 10 K, if at all, unless other pairs of spins couple more strongly.", "Through its 4 O and 4 F, Sr1 shares edges with 6 Sr, 1 Cr and 1 C, and corners with 1 Sr, 2 Cr and 2 C. Through its 2 O and 7 F, Sr2 shares a face with 1 Cr, edges with 6 Sr and 1 Cr, and corners with 1 Sr, 2 Cr and 2 C. Through its 1 O and 5 F, Cr shares a face with 1 Sr, edges with 2 Sr, and corners with 4 Sr and 1 C. Through its 3 O, C shares an edge with 1 Sr, and corners with 4 Sr and 1 Cr.", "The formation energy is relative to fcc Sr (ferromagnetic in r²SCAN, unlike the real metal; the moments lower that metal by about 8 meV per Sr atom), Cr's fitted energy, graphite, O₂'s fitted energy and F₂'s fitted energy.", "The magnetic order is undecided, since the lowest states are too close to rank with confidence.", "The gap depends on the order: in r²SCAN+U and on the same k-points, another state, with opposed spins and no net moment, has a gap that is 0.08 eV wider.", "Occupations of the d shells' natural orbitals, out of 1 for each spin, with U = 1 eV on Cr: Cr, majority 0.98 × 2, 0.97, 0.27, 0.24 and minority 0.21, 0.20, 0.09 × 2, 0.08.", "The band gap is indirect, from a point near k = (0.21, 0, −0.3) to a point near k = (0.5, 0.39, 0). Both edges of the gap belong to the majority spin. The least direct gap within one spin lies at a point near k = (0.34, 0, −0.53). Here k is in the reciprocal axes of the conventional cell."]}, "run_times": {"relaxation_and_ground_state": ["The learned potential PET-OMat, first guess at the structure, which DFT may not use (48 atoms): 27 s on 4 vCPUs (AMD EPYC).", "r²SCAN+U single point, 20 runs: from 12 s (48 atoms, 16 k-points, light settings) to 2.1 min (48 atoms, 72 k-points, spin-polarised) on 16 vCPUs, summing to 11 min.", "r²SCAN+U relaxation (48 atoms, 16 k-points, spin-polarised, 6 steps): 45 s on 16 vCPUs (AMD EPYC).", "r²SCAN+U single point with band energies, 3 runs (48 atoms, 72 k-points, spin-polarised): from 76 s (bands at 15 k-points) to 2.1 min (bands at 68 k-points) on 16 vCPUs (AMD EPYC), summing to 4.8 min.", "Together these used 4.4 vCPU-hours."]}}